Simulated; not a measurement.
{"formula": "La6Ir3Au2", "space_group": "C2/m", "property": "Bader charges", "method": {"name": "r²SCAN, with Bader's analysis of the density", "program": "our DFT code", "known_error": "In our tests on over 100 crystals, our DFT code's and VASP's mean charges of an element differed by 0.01 e in the median, and by about 0.3 e at most, in perchlorates, where our DFT code's match a calculation with all the electrons."}, "notes": ["A Bader charge is not an oxidation state: in a salt it's usually smaller, and in an alloy it also counts how the atoms share the space.", "Our own script averages the atoms' charges, and gives any maximum of the density on a bond between two like atoms of a non-metal or metalloid to those atoms.", "Electrons between the atoms, as in an electride, count as an atom's unless the density has a maximum there.", "The values leave out spin–orbit coupling."], "structure": {"cell": {"a": 7.347, "b": 12.719, "c": 7.575, "beta": 108.67}, "sites": [["La", "4i", 0.2534, 0, 0.7859], ["La", "8j", 0.2334, 0.1711, 0.2151], ["Ir", "2a", 0, 0, 0], ["Ir", "4g", 0, 0.3349, 0], ["Au", "4h", 0, 0.1667, 0.5]], "relaxed_in": "r²SCAN", "starting_structure": "a calculated one from the Alexandria database"}, "values": {"mean_charges_e": {"La": 1.38, "Ir": -1.89, "Au": -1.32}, "mean_basin_volumes_Å3": {"La": 26.5, "Ir": 33.6, "Au": 37.8}}, "ground_state": {"method": "r²SCAN", "program": "our DFT code", "energy_above_hull_meV_per_atom": 27, "magnetic_order": "none"}, "run_times": {"this_property": ["Our DFT code, r²SCAN single point with Bader charges (11 atoms, 256 k-points): 25 s on 16 vCPUs (AMD EPYC)."]}}